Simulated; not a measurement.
{"material": "amorphous SiO₂/largely crystalline HfO₂ with an oxide layer of 50% V and 50% Zr", "family": "dipole layers between amorphous silica and largely crystalline hafnia", "design": {"dopant": "V", "codopant": "Zr", "share": 50}, "added_cations_1e14_per_cm2": {"V": 3.63, "Zr": 3.63}, "method": "Learned potentials made this structure. NEP89 quenched the two films, and PET-MAD relaxed them, and then, with every mass set to 25 u, melted the middle of the stack at 5000 K, held it at 3200 K for 4.5 ps, cooled it to 1400 K in 9 ps and then to 100 K, and relaxed it. r²SCAN at 500 eV (PAW, Γ point, dipole correction) then relaxed it for up to 12 steps, towards 0.12 eV/Å. Atoms tagged 0 stayed where the potentials put them, and those tagged 2 moved as one body. The undoped stacks' and crystalline oxides' values were calculated beforehand in the DFT code, with the same PAW files. A threshold shift is the vacuum step of a blank, which is the same stack with a layer of HfO₂, less this stack's.", "check_against_measurements": "This method missed its check: for six elements, differences between mean shifts were 0.32 V off, where 0.25 was allowed and predicting no change gives 0.44. That supports a large change's direction, and not its size. The other quantities are unchecked. No measured shift was compared for V. No measured shift was compared for Zr.", "limits": "There is no silicon channel, gate metal or fixed charge, and the layer was put at the interface by hand. The potentials have no explicit long-range electrostatics. PET-MAD's energies favour large dipoles more than r²SCAN's do, so it probably exaggerates differences between layers. The slab's free faces can set its gap. The melt's height is fixed by an assumed volume for each oxide, which the added thickness mostly repeats.", "note": "This is one small glass. Its step scatters from glass to glass by 0.6 to 1.2 V, depending on the layer, so only the mean of many is a prediction. A state's shares are as the DFT code divides it among the atoms, and another division would give other shares.", "zero_of_the_shifts": "The blank only adds HfO₂ to HfO₂, which should shift nothing, yet its vacuum step lies 0.26 ± 0.05 V from that of the stack with no layer, for an unknown cause. So the zero of these shifts is unsure by about that much, and those from the blank were mostly more negative than the measured ones. This layer's mean shift is negative from the blank and positive from the stack with no layer, so the calculation doesn't show which way it moves a threshold.", "threshold_shift_of_all_cells_V": {"mean": -0.211, "standard_error": 0.069, "cells": 127, "mean_from_the_stack_with_no_layer": 0.052}, "r2SCAN": {"vacuum_step_hafnia_less_silica_eV": -1.877, "slab_gap_eV": 2.264, "highest_filled_state_shares": {"O": 0.95, "Si": 0.0, "Hf": 0.04, "V": 0.01, "Zr": 0.0}, "lowest_empty_state_shares": {"O": 0.24, "Si": 0.0, "Hf": 0.02, "V": 0.73, "Zr": 0.02}, "threshold_shift_V": 0.306, "largest_force_left_eV_per_angstrom": 0.113, "dopants": {"V": {"effective_coordination_number": 4.04, "oxygen_bond_angstrom": 1.74, "share_of_its_oxygens_on_Si": 0.0, "share_of_its_oxygens_on_Hf": 0.81}, "Zr": {"effective_coordination_number": 4.67, "oxygen_bond_angstrom": 2.029, "share_of_its_oxygens_on_Si": 0.26, "share_of_its_oxygens_on_Hf": 0.53}}, "Si_O_Si_bridges": 43, "oxygens_on_one_Si": 10, "O_O_bonds": 0}, "structure_from_the_learned_potentials": {"cell_angstrom": [10.5, 10.5, 30.0], "elements": "O Si Si O O Si Si O O Si O O O O O O Si Si O O O O O Si O O O O O Si O O Si Si Si O O O O O Si O Si O O Si O Si O O O O O O Si Si Si O Si O Si O O O O O Si Si Si O O O O O O O Hf O O Hf Hf O Hf O Hf O O Hf O O O Hf O O Hf O Hf O O Hf O O O O Hf O O O Hf Hf O O O Hf O Hf O Hf O O O Hf O Hf O Hf O O O Hf O O Hf O O Hf O Hf O O O Hf O O O V O V O O Zr V O O Zr O O O Zr Zr O O O O O O V O O O", "tags": "01110110100100100000110011110000010110001101001101000110001101001101100012212112121121211212222111121122221221122221211121122112121112212211212211111111111111111111111111", "positions_angstrom": [[3.617, 1.126, 7.579], [7.31, 1.939, 16.184], [8.236, 0.816, 11.583], [7.504, 0.416, 10.15], [2.63, 7.328, 5.752], [7.089, 6.478, 11.936], [2.939, 1.476, 11.731], [6.095, 4.151, 5.989], [7.074, 5.629, 13.32], [1.507, 3.139, 6.375], [9.418, 0.23, 6.206], [1.948, 8.246, 10.211], [2.141, 4.634, 6.136], [0.182, 6.115, 6.198], [6.106, 2.93, 10.365], [10.441, 2.784, 6.042], [6.279, 2.517, 6.179], [1.749, 6.162, 6.528], [7.219, 9.412, 7.057], [8.988, 1.961, 8.129], [2.317, 0.0, 11.576], [7.403, 8.014, 12.357], [2.459, 2.173, 5.478], [8.832, 9.543, 7.158], [5.3, 3.648, 12.781], [4.296, 8.715, 11.086], [9.439, 8.198, 10.717], [2.288, 8.416, 12.901], [9.32, 8.074, 6.762], [2.61, 7.685, 8.848], [4.846, 8.746, 6.519], [6.202, 2.205, 7.778], [6.778, 5.261, 6.979], [8.941, 8.529, 12.231], [9.443, 6.507, 7.134], [9.546, 1.422, 10.729], [7.19, 1.735, 12.401], [1.699, 2.822, 7.97], [9.465, 6.393, 8.765], [7.808, 2.2, 5.727], [0.063, 6.036, 12.81], [5.677, 6.496, 11.145], [3.26, 8.761, 6.295], [0.26, 5.974, 11.186], [5.09, 1.649, 5.463], [9.194, 1.832, 6.504], [2.729, 1.999, 10.18], [2.72, 8.969, 11.463], [9.324, 9.931, 8.657], [8.2, 5.891, 10.938], [3.969, 6.852, 9.161], [2.619, 8.9, 7.773], [6.53, 4.688, 8.479], [1.418, 5.884, 13.673], [5.78, 2.419, 11.872], [3.077, 2.262, 8.606], [6.088, 8.315, 7.425], [6.265, 6.781, 6.935], [9.524, 6.616, 10.332], [2.648, 2.299, 16.666], [3.602, 1.123, 5.948], [4.564, 1.352, 11.909], [8.343, 5.433, 6.635], [1.749, 6.509, 8.136], [6.556, 4.581, 19.157], [9.853, 7.52, 13.158], [5.746, 3.326, 8.856], [8.882, 0.853, 9.322], [5.032, 7.609, 10.152], [5.972, 8.356, 9.058], [3.092, 10.142, 5.445], [4.138, 3.494, 8.706], [9.39, 6.099, 16.132], [0.226, 7.914, 22.531], [0.275, 9.665, 24.486], [5.678, 8.802, 18.707], [1.641, 9.664, 23.011], [3.973, 4.01, 18.607], [6.738, 9.656, 20.934], [6.89, 2.657, 23.03], [7.766, 9.218, 19.266], [5.478, 0.912, 22.541], [7.799, 2.353, 19.064], [3.954, 2.427, 20.554], [9.481, 4.408, 24.122], [6.677, 6.663, 20.804], [8.334, 9.661, 24.552], [0.252, 4.4, 20.433], [6.575, 0.654, 18.826], [8.001, 4.407, 22.743], [1.049, 4.103, 18.516], [6.89, 6.158, 23.029], [3.076, 9.662, 24.546], [8.335, 6.161, 24.551], [1.64, 2.663, 23.009], [0.951, 1.186, 18.583], [4.778, 7.913, 20.478], [6.565, 5.296, 15.72], [8.809, 9.084, 17.075], [6.893, 9.659, 23.025], [1.163, 9.754, 20.816], [4.865, 6.486, 17.714], [5.52, 2.657, 24.502], [5.474, 4.406, 22.543], [1.64, 6.164, 23.011], [2.756, 7.914, 22.727], [9.27, 8.313, 20.129], [8.004, 7.909, 22.738], [9.48, 7.91, 24.121], [4.927, 4.206, 20.473], [4.182, 5.994, 20.708], [5.475, 7.902, 22.543], [8.334, 2.657, 24.555], [9.482, 0.91, 24.12], [5.52, 6.155, 24.502], [0.687, 7.964, 19.982], [0.224, 4.412, 22.53], [5.15, 0.733, 20.465], [6.588, 2.525, 20.748], [8.856, 10.118, 12.52], [0.277, 2.663, 24.487], [10.231, 0.219, 17.277], [3.985, 0.811, 18.561], [4.223, 4.411, 24.124], [5.519, 9.659, 24.492], [8.368, 4.827, 14.836], [1.238, 6.138, 20.833], [2.758, 0.911, 22.725], [1.402, 2.66, 20.793], [4.223, 7.91, 24.124], [4.155, 6.737, 14.122], [9.055, 5.473, 20.32], [0.128, 1.006, 20.448], [2.754, 4.416, 22.727], [0.276, 6.161, 24.488], [5.177, 10.285, 17.39], [0.229, 0.917, 22.529], [4.224, 0.91, 24.122], [9.04, 0.394, 19.314], [6.545, 2.879, 17.322], [8.007, 0.909, 22.735], [5.326, 4.561, 17.176], [3.077, 2.662, 24.538], [3.077, 6.164, 24.543], [2.441, 6.675, 16.593], [10.011, 7.762, 16.898], [4.048, 9.673, 20.931], [10.368, 4.795, 17.329], [0.538, 8.932, 18.072], [6.306, 0.68, 15.967], [1.598, 2.418, 15.064], [7.63, 5.972, 19.576], [0.447, 8.202, 15.624], [2.952, 7.857, 19.146], [2.676, 2.428, 18.701], [7.842, 2.909, 15.012], [0.139, 6.508, 18.154], [9.386, 2.752, 20.265], [5.165, 5.076, 14.139], [2.364, 7.36, 14.524], [8.608, 1.498, 17.098], [8.974, 4.125, 17.928], [4.207, 4.183, 15.623], [2.291, 2.16, 13.095], [3.879, 8.947, 16.566], [0.287, 3.892, 15.892], [3.52, 7.505, 17.548], [0.522, 0.881, 15.588], [7.758, 7.108, 18.382], [9.62, 4.844, 13.331]]}, "structure_after_r2SCAN": {"cell_angstrom": [10.5, 10.5, 30.0], "elements": "O Si Si O O Si Si O O Si O O O O O O Si Si O O O O O Si O O O O O Si O O Si Si Si O O O O O Si O Si O O Si O Si O O O O O O Si Si Si O Si O Si O O O O O Si Si Si O O O O O O O Hf O O Hf Hf O Hf O Hf O O Hf O O O Hf O O Hf O Hf O O Hf O O O O Hf O O O Hf Hf O O O Hf O Hf O Hf O O O Hf O Hf O Hf O O O Hf O O Hf O O Hf O Hf O O O Hf O O O V O V O O Zr V O O Zr O O O Zr Zr O O O O O O V O O O", "tags": "01110110100100100000110011110000010110001101001101000110001101001101100012212112121121211212222111121122221221122221211121122112121112212211212211111111111111111111111111", "positions_angstrom": [[3.617, 1.126, 7.579], [7.449, 1.527, 15.97], [8.233, 0.727, 11.565], [7.493, 0.385, 10.125], [2.63, 7.328, 5.752], [7.108, 6.327, 11.89], [3.016, 1.353, 11.644], [6.095, 4.151, 5.989], [7.082, 5.362, 13.202], [1.507, 3.139, 6.375], [9.418, 0.23, 6.206], [1.95, 8.176, 10.235], [2.141, 4.634, 6.136], [0.182, 6.115, 6.198], [6.161, 2.888, 10.332], [10.441, 2.784, 6.042], [6.279, 2.517, 6.179], [1.749, 6.162, 6.528], [7.219, 9.412, 7.057], [8.988, 1.961, 8.129], [2.332, -0.081, 11.467], [7.404, 7.835, 12.42], [2.459, 2.173, 5.478], [8.832, 9.543, 7.158], [5.192, 3.464, 12.668], [4.327, 8.617, 11.127], [9.39, 8.145, 10.725], [2.365, 8.416, 12.943], [9.32, 8.074, 6.762], [2.61, 7.685, 8.848], [4.846, 8.746, 6.519], [6.202, 2.205, 7.778], [6.778, 5.261, 6.979], [8.912, 8.425, 12.248], [9.443, 6.507, 7.134], [9.546, 1.347, 10.746], [7.192, 1.656, 12.378], [1.699, 2.822, 7.97], [9.465, 6.393, 8.765], [7.808, 2.2, 5.727], [0.127, 5.989, 12.784], [5.723, 6.401, 11.062], [3.26, 8.761, 6.295], [0.317, 5.969, 11.158], [5.09, 1.649, 5.463], [9.194, 1.832, 6.504], [2.744, 1.984, 10.167], [2.751, 8.89, 11.463], [9.324, 9.931, 8.657], [8.256, 5.795, 10.916], [3.969, 6.852, 9.161], [2.619, 8.9, 7.773], [6.53, 4.688, 8.479], [1.496, 5.878, 13.619], [5.794, 2.278, 11.78], [3.077, 2.262, 8.606], [6.088, 8.315, 7.425], [6.265, 6.781, 6.935], [9.556, 6.571, 10.325], [2.894, 1.832, 16.548], [3.602, 1.123, 5.948], [4.637, 1.149, 11.748], [8.343, 5.433, 6.635], [1.749, 6.509, 8.136], [6.685, 4.124, 18.957], [9.871, 7.443, 13.148], [5.746, 3.326, 8.856], [8.877, 0.844, 9.313], [5.059, 7.561, 10.137], [5.972, 8.356, 9.058], [3.092, 10.142, 5.445], [4.138, 3.494, 8.706], [9.479, 5.723, 15.972], [0.369, 7.422, 22.319], [0.418, 9.173, 24.274], [5.776, 8.337, 18.454], [1.783, 9.171, 22.799], [4.083, 3.549, 18.457], [6.844, 9.142, 20.708], [7.032, 2.164, 22.818], [7.89, 8.736, 19.023], [5.621, 0.419, 22.329], [7.953, 1.851, 18.847], [4.107, 1.942, 20.383], [9.624, 3.916, 23.91], [6.835, 6.186, 20.596], [8.476, 9.169, 24.339], [0.38, 3.909, 20.237], [6.708, 0.158, 18.589], [8.143, 3.914, 22.531], [1.188, 3.662, 18.334], [7.032, 5.666, 22.817], [3.219, 9.169, 24.334], [8.478, 5.669, 24.339], [1.783, 2.17, 22.797], [1.08, 0.724, 18.379], [4.93, 7.45, 20.279], [6.61, 4.922, 15.591], [8.891, 8.656, 16.928], [7.035, 9.166, 22.813], [1.294, 9.274, 20.62], [4.976, 6.006, 17.568], [5.662, 2.165, 24.29], [5.617, 3.914, 22.331], [1.782, 5.671, 22.799], [2.898, 7.422, 22.515], [9.372, 7.832, 19.925], [8.147, 7.416, 22.526], [9.622, 7.418, 23.909], [5.07, 3.74, 20.278], [4.336, 5.531, 20.532], [5.618, 7.41, 22.331], [8.477, 2.164, 24.343], [9.624, 0.418, 23.908], [5.663, 5.663, 24.29], [0.793, 7.491, 19.808], [0.367, 3.92, 22.318], [5.297, 0.241, 20.25], [6.741, 2.027, 20.528], [8.783, 10.016, 12.521], [0.419, 2.171, 24.275], [10.373, -0.237, 17.056], [4.127, 0.316, 18.384], [4.365, 3.919, 23.912], [5.662, 9.167, 24.28], [8.398, 4.52, 14.666], [1.35, 5.65, 20.631], [2.901, 0.419, 22.513], [1.543, 2.164, 20.588], [4.366, 7.418, 23.912], [4.257, 6.569, 14.016], [9.185, 4.983, 20.102], [0.255, 0.517, 20.233], [2.896, 3.923, 22.515], [0.418, 5.669, 24.276], [5.296, 9.844, 17.15], [0.372, 0.424, 22.317], [4.367, 0.418, 23.91], [9.154, -0.069, 19.113], [6.672, 2.429, 17.132], [8.149, 0.417, 22.523], [5.396, 4.08, 16.996], [3.22, 2.17, 24.326], [3.22, 5.672, 24.331], [2.547, 6.27, 16.475], [10.09, 7.333, 16.753], [4.182, 9.198, 20.734], [10.53, 4.375, 17.163], [0.635, 8.501, 17.941], [6.426, 0.281, 15.737], [1.803, 2.079, 14.981], [7.767, 5.499, 19.358], [0.542, 7.895, 15.533], [3.08, 7.403, 18.992], [2.829, 1.931, 18.57], [7.992, 2.567, 14.86], [0.271, 6.072, 17.975], [9.533, 2.27, 20.046], [5.168, 4.86, 14.033], [2.523, 7.285, 14.507], [8.74, 1.037, 16.872], [9.13, 3.663, 17.705], [4.223, 3.86, 15.464], [2.435, 2.007, 13.033], [3.947, 8.508, 16.34], [0.526, 3.56, 15.714], [3.661, 7.066, 17.403], [0.722, 0.507, 15.444], [7.884, 6.635, 18.158], [9.715, 4.747, 13.251]]}, "run_times": ["melt and quench of 2 cells with the learned potential PET-MAD, 64 runs (170 atoms): 2,926 to 6,431 s each on 4 vCPUs (AMD EPYC, Intel Xeon).", "r²SCAN relaxation, 128 runs (170 atoms): 110 to 1,240 s each on 16 vCPUs (AMD EPYC, Intel Xeon).", "HSE06 single point, 3 runs (170 atoms): 637 to 2,384 s each on 16 vCPUs (AMD EPYC, Intel Xeon)."]}